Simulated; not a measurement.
{"formula": "La6Mg23As", "space_group": "Fm-3m", "property": "optical response and colour of a metal", "method": {"name": "r²SCAN", "program": "dft", "known_error": "In our tests on 21 metals, its reflectance near 633 nm missed the measured one by 4 percentage points in the median, but by 19 to 28 in copper, TiN and AuAl₂, and in an earlier test by 38 in VN."}, "notes": ["The spectrum is that of independent particles, without local fields or spin–orbit coupling. The free electrons' damping isn't calculated, but taken as 0.1 eV. The transitions between bands are smeared by 0.1 eV, and their lifetimes, which would smooth peaks and dips, are left out.", "A reflectance is a flat surface's at normal incidence, and the colour is that of its mirror reflection in daylight. They and ε are means over polarisations. The film is free-standing and has that mean ε, and the sunlight is AM1.5G. The sphere is far smaller than the wavelength, and a value for a range is a mean over photon energy. The dip is the lowest clear local minimum from 390 to 750 nm, and its place is only rough.", "r²SCAN misplaces the f levels of La, so the transitions from or to them are unreliable.", "The lowest plasmon is taken as the first energy at which ε₁ rises through zero with an ε₂ under 2, or under 5 if that zero is sharp. The strongest peak of energy loss can lie far higher. Over 8 eV ε₁ often grazes zero, so the plasmon can be many eV wide, and another zero could have counted. Its energy hasn't been tested against measurement."], "values": {"unscreened_plasma_energy_of_free_electrons_eV": 2.04, "lowest_plasmon_eV": 10.73, "interband_onset_eV": null, "reflectance_percent": {"450 nm": 59, "550 nm": 68, "633 nm": 70, "650 nm": 70}, "permittivity_at_633_nm": {"ε1": -14, "ε2": 20}, "dip_in_reflectance": {"wavelength_nm": 420, "reflectance_percent": 57}, "interband_ε2": {"0.5 eV": 68, "0.75 eV": 75, "1 eV": 51, "1.25 eV": 38, "1.5 eV": 33, "2 eV": 18, "3 eV": 10, "5 eV": 3.3}, "plasmonic_quality_−ε1/ε2_at_633_nm": 0.74, "colour_CIELAB": {"L*": 86, "a*": 0, "b*": 8, "C*": 8}, "sunlight_absorbed_by_an_opaque_piece_percent": 33, "daylight_through_a_10_nm_film_percent": 27, "absorption_of_a_small_sphere_in_water_um2_per_um3": {"400 to 700 nm": 19, "700 to 1350 nm": 3.9}, "mean_interband_ε2_from_800_to_2500_nm": 52}, "structure": {"cell": {"a": 14.652}, "sites": [["La", "24e", 0.2935, 0, 0], ["Mg", "4a", 0, 0, 0], ["Mg", "24d", 0, 0.25, 0.25], ["Mg", "32f", 0.1226, 0.1226, 0.1226], ["Mg", "32f", 0.3272, 0.3272, 0.3272], ["As", "4b", 0.5, 0.5, 0.5]], "relaxed_in": "r²SCAN", "starting_structure": "a guess, made by putting other elements into another crystal's structure, and relaxing or resizing it with learned potentials"}, "ground_state": {"method": "r²SCAN", "program": "dft", "energy_above_hull_meV_per_atom": 0, "magnetic_order": "none"}, "notes_on_the_results": {"notes": ["The mean ε₁ first rises through zero at 0.38 eV, but with an ε₂ of 86 that is too damped to count as a plasmon. The lowest zero that is sharp, or has little loss, is the plasmon at 10.73 eV.", "The mean ε₂ of the transitions between bands is already over 1 at 0.3 eV, the lowest energy that is looked at, so no onset is given. A clear window, in which it stays under 1 just above the plasmon, is looked for only where the plasmon lies under 5 eV.", "The absorption of a small sphere of it in water has no strong, clear peak between 0.5 and 5 eV, but rises to 155 μm² per μm³ by 5 eV. The sphere's plasmon needs ε₁ near −3.5 and a small ε₂."]}, "run_times": {"this_property": ["r²SCAN single point with independent-particle optics (30 atoms, 5×5×5 k-mesh, 445 bands, k·p interpolation between the k-points): 1.9 min on 16 vCPUs (Intel Xeon)."]}}